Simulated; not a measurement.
{"formula": "Al2Ge2O7", "space_group": "C2/c", "property": "Seebeck coefficient against doping and temperature", "of": {"carriers": "holes"}, "method": {"name": "Boltzmann equation at a constant relaxation time, on r²SCAN's bands with spin–orbit coupling", "program": "The DFT code and BoltzTraP2 26.3.1", "known_error": "In our only tests with gaps over 1 eV in r²SCAN, on three oxides and TiCoSb, whose gaps reach 2.2 eV, it fell short of all 14 measured coefficients, typically by a third. Our checks add no k-points between the lines that a note describes, so a value can occasionally be off by several times what they show, above all where many bands cross near an edge, as in a supercell."}, "notes": ["Each mass is that of one parabolic band with as many holes and the same conductivity or Seebeck coefficient.", "The values without an axis are for grains of all orientations side by side. In so low a symmetry the axes are the conductivity's principal ones, which are found anew at each doping and temperature.", "While one sign of carrier conducts, the coefficient depends on how the relaxation time changes with energy, and not on its length. The second set of values has scattering in proportion to the density of states, which in doped crystals missed measurements by more, nearly always falling short, and sometimes had the wrong sign.", "Doping only moves the Fermi level in the static crystal's bands, which is crude at 10²¹ per cm³. Phonon drag and polarons are left out, and whether the crystal can be so doped or so heated isn't calculated.", "The remaining notes are on the crystal's structure and ground state.", "The gap in r²SCAN is typically 20 to 30% too narrow, by our tests."], "caution": "Some of these results are doubtful; see the notes after them.", "values": {"net_doping_per_cm3": [1e+18, 1e+19, 1e+20, 1e+21], "seebeck_coefficient_microvolt_per_K": {"300 K": [728, 530, 333, 152], "600 K": [812, 614, 416, 222], "900 K": [853, 655, 457, 260]}, "seebeck_coefficient_with_scattering_by_density_of_states_microvolt_per_K": {"300 K": [668, 469, 273, 89], "600 K": [758, 560, 362, 171], "900 K": [812, 614, 416, 222]}, "seebeck_coefficient_by_axis_microvolt_per_K": {"best conducting": {"300 K": [740, 542, 346, 165], "600 K": [817, 618, 420, 224], "900 K": [850, 652, 453, 255]}, "second": {"300 K": [713, 515, 318, 137], "600 K": [805, 606, 409, 217], "900 K": [851, 653, 455, 259]}, "third": {"300 K": [722, 524, 326, 135], "600 K": [809, 611, 413, 223], "900 K": [870, 671, 473, 280]}}, "conductivity_over_relaxation_time_1e18_per_ohm_m_s": {"300 K": [0.0052, 0.052, 0.52, 4.6], "600 K": [0.0036, 0.036, 0.35, 3.3], "900 K": [0.0027, 0.027, 0.27, 2.5]}, "conductivity_over_relaxation_time_by_axis_1e18_per_ohm_m_s": {"best conducting": {"300 K": [0.0079, 0.079, 0.78, 7.4], "600 K": [0.0058, 0.058, 0.58, 5.5], "900 K": [0.0044, 0.044, 0.44, 4.2]}, "second": {"300 K": [0.0054, 0.054, 0.53, 4.4], "600 K": [0.0034, 0.033, 0.33, 3.0], "900 K": [0.0025, 0.025, 0.25, 2.3]}, "third": {"300 K": [0.0023, 0.023, 0.23, 2.0], "600 K": [0.0015, 0.015, 0.15, 1.3], "900 K": [0.0012, 0.012, 0.12, 1.1]}}, "fermi_level_below_the_valence_band_top_eV": {"300 K": [-0.16, -0.1, -0.04, 0.04], "600 K": [-0.38, -0.26, -0.14, -0.01], "900 K": [-0.62, -0.44, -0.26, -0.08]}, "conductivity_mass_in_electron_masses": {"300 K": [5.4, 5.4, 5.5, 6.1], "600 K": [7.9, 7.9, 8.0, 8.6], "900 K": [11, 11, 11, 11]}, "seebeck_mass_in_electron_masses": {"300 K": [6.2, 6.2, 6.2, 6.2], "600 K": [5.9, 5.9, 5.9, 5.8], "900 K": [5.4, 5.4, 5.4, 5.3]}, "highest_power_factor_over_relaxation_time_1e10_W_per_m_K2_s": {"300 K": 11, "600 K": 16, "900 K": 17}, "doping_at_that_power_factor_per_cm3": {"300 K": 9e+20, "600 K": 1e+21, "900 K": 1e+21}, "seebeck_coefficient_at_that_power_factor_microvolt_per_K": {"300 K": 160, "600 K": 222, "900 K": 260}, "gap_of_these_bands_eV": 4.44}, "structure": {"cell": {"a": 7.159, "b": 7.741, "c": 9.715, "beta": 110.49}, "sites": [["Al", "8f", 0.1707, 0.0769, 0.4788], ["Ge", "8f", 0.2407, 0.2517, 0.7946], ["O", "4e", 0, 0.6659, 0.25], ["O", "8f", 0.1008, 0.0831, 0.1026], ["O", "8f", 0.2111, 0.2723, 0.3714], ["O", "8f", 0.2133, 0.4313, 0.1014]], "relaxed_in": "r²SCAN", "starting_structure": "a measured one from the Crystallography Open Database"}, "ground_state": {"method": "r²SCAN", "program": "dft", "energy_above_hull_meV_per_atom": 28, "magnetic_order": "none"}, "notes_on_the_results": {"notes": ["The holes are so heavy that they may hop rather than move in bands, which the calculation assumes.", "The bands have a gap of 4.44 eV, against a gap of 4.44 eV without spin–orbit coupling.", "Within 0.3 eV of their top, the valence bands have maxima at Γ (one valley), at a point near k = (0, 0.42, 0) (2 valleys, 0.14 eV lower), at Γ (one valley, 0.18 eV lower) and at a point near k = (0.12, 0.07, −0.35) (2 valleys, 0.22 eV lower). Here k is in the reciprocal axes of the conventional cell. Valleys with a barrier of under 15 meV between them count as one. Where two bands cross, the interpolation can make the crossing look like a valley.", "The sums count the calculated bands' states within 1.2 eV of the band edges, with BoltzTraP2's limit on the Fermi function's argument (fd._FD_XMAX) set to 60. For the second set, our script finds the mean squared velocity at each energy in bins of 0.005 meV, on up to eight randomly shifted k-meshes.", "BoltzTraP2 interpolated the bands from 700 k-points that symmetry leaves distinct, and misses further points near the edges by about 1 meV. The crystal's lattice planes lie up to 9.1 Å apart, so each k-point near a band edge was put on a line of 16 across the zone, at right angles to those planes. As a check, the sums were repeated with lines of half as many, and with a Fourier series that is smoother from one line to the next, each time with other random shifts. That changes the given tables of Seebeck coefficients and conductivities by 3% or less, with a coefficient's size taken as at least 86 μV/K and at most 500.", "The highest power factor is sought among the dopings of 10¹⁷ to 10²¹ per cm³ that give the coefficient the carriers' own sign, and leave the Fermi level within 0.5 eV of the gap. At 600 and 900 K it is still rising at one of those limits."]}, "run_times": {"this_property": ["r²SCAN+SOC single point with band energies, 6 runs (22 atoms, 45 k-points): from 71 s (bands at 46 k-points) to 9.8 min (bands at 192 k-points) on 16 vCPUs, summing to 27 min.", "BoltzTraP2, band interpolation and Boltzmann transport, 3 runs (22 atoms, 13 bands): from 21 s to 30 s (both of those: 700 irreducible k-points) on 4 vCPUs (AMD EPYC), summing to 78 s.", "BoltzTraP2, band interpolation and search for valleys (22 atoms, 13 bands, 130 irreducible k-points): 4 s on 4 vCPUs (AMD EPYC).", "Together these used 7.3 vCPU-hours."]}}